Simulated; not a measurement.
{"formula": "RuIr3", "space_group": "Pm-3m", "property": "optical response and colour of a metal", "method": {"name": "r²SCAN", "program": "dft", "known_error": "In our tests on 21 metals, its reflectance near 633 nm missed the measured one by 4 percentage points in the median, but by 19 to 28 in copper, TiN and AuAl₂, and in an earlier test by 38 in VN."}, "notes": ["The spectrum is that of independent particles, without local fields or spin–orbit coupling. The free electrons' damping isn't calculated, but taken as 0.1 eV. The transitions between bands are smeared by 0.1 eV, and their lifetimes, which would smooth peaks and dips, are left out.", "A reflectance is a flat surface's at normal incidence, and the colour is that of its mirror reflection in daylight. They and ε are means over polarisations. The film is free-standing and has that mean ε, and the sunlight is AM1.5G. The sphere is far smaller than the wavelength, and a value for a range is a mean over photon energy.", "The lowest plasmon is taken as the first energy at which ε₁ rises through zero with an ε₂ under 2, or under 5 if that zero is sharp. The strongest peak of energy loss can lie far higher. Over 8 eV ε₁ often grazes zero, so the plasmon can be many eV wide, and another zero could have counted. Its energy hasn't been tested against measurement."], "structure": {"cell": {"a": 3.827}, "sites": [["Ru", "1a", 0, 0, 0], ["Ir", "3c", 0, 0.5, 0.5]], "relaxed_in": "r²SCAN", "starting_structure": "a calculated one from the Alexandria database"}, "values": {"unscreened_plasma_energy_of_free_electrons_eV": 10.15, "lowest_plasmon_eV": 20.07, "interband_onset_eV": null, "reflectance_percent": {"450 nm": 75, "550 nm": 74, "633 nm": 74, "650 nm": 74}, "permittivity_at_633_nm": {"ε1": -22, "ε2": 42}, "interband_ε2": {"0.5 eV": 46, "0.75 eV": 51, "1 eV": 49, "1.25 eV": 41, "1.5 eV": 40, "2 eV": 40, "3 eV": 21, "5 eV": 6.9}, "plasmonic_quality_−ε1/ε2_at_633_nm": 0.54, "colour_CIELAB": {"L*": 89, "a*": 1, "b*": 0, "C*": 1}, "sunlight_absorbed_by_an_opaque_piece_percent": 21, "daylight_through_a_10_nm_film_percent": 9, "absorption_of_a_small_sphere_in_water_um2_per_um3": {"400 to 700 nm": 6.7, "700 to 1350 nm": 2.0}, "mean_interband_ε2_from_800_to_2500_nm": 46}, "ground_state": {"method": "r²SCAN", "program": "dft", "energy_above_hull_meV_per_atom": 3, "magnetic_order": "none"}, "notes_on_the_results": {"notes": ["The mean ε₁ first rises through zero at 9.10 eV, but with an ε₂ of 3.2 that is too damped to count as a plasmon. With such a loss a zero counts only if its width is under a fifth of its energy, and this one's width is 4.57 eV. The lowest zero that is sharp, or has little loss, is the plasmon at 20.07 eV.", "The mean ε₂ of the transitions between bands is already over 1 at 0.3 eV, the lowest energy that is looked at, so no onset is given. A clear window, in which it stays under 1 just above the plasmon, is looked for only where the plasmon lies under 5 eV.", "The absorption of a small sphere of it in water has no strong, clear peak between 0.5 and 5 eV, but rises to 37 μm² per μm³ by 5 eV. The sphere's plasmon needs ε₁ near −3.5 and a small ε₂."]}, "run_times": {"this_property": ["r²SCAN single point with independent-particle optics (4 atoms, 11×11×11 k-mesh, 75 bands, k·p interpolation between the k-points): 29 s on 4 vCPUs (AMD EPYC)."]}}